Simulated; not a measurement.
{"material": "amorphous Nb₀.₉Y₀.₁O₂.₄ on InAs", "family": "amorphous insulators on silicon, germanium and other cubic channels", "design": {"channel": "InAs", "host": "Nb", "guest": "Y", "share": 0.1, "nitrogen": 0}, "what": "one cell of amorphous Nb₀.₉Y₀.₁O₂.₄", "formula": "Nb27Y3O72", "method": "Quenched from the melt with the learned potential PET-MAD, which also gave the vibrations, and relaxed with its cell in r²SCAN (our DFT code). The gap with vibrations is from one snapshot, so its difference from the gap at rest is noisy. A gap is at Γ. It passes over one filled level for every 20 anions, and up to as many empty ones that are spread over fewer than ten atoms. Our DFT code is version 0.2.0, and VASP is version 6.6.1, in our patched build r10. PET-MAD gives forces in two ways, as the gradient of its energy and by a quicker direct prediction, which needn't agree with it. This cell was quenched with the gradient, and the glasses in the method's own check against measurements with the direct forces. The optical permittivity is from r²SCAN in VASP.", "check_against_measurements": {"summary": "This method failed its check, against internal photoemission from one group on 12 channels and photoemission from seven groups on silicon. Between channels, a change in the insulator's conduction edge over the channel's valence edge was 0.68 eV off (root mean square), where 0.5 was allowed and predicting no change gives 0.70. A change of insulator was 0.69 eV off for electrons, against 0.64, and 0.87 for holes, against 0.92. Without silica, both were about twice as far off as predicting no change. Against internal photoemission, the conduction edges of insulators other than silica lay 0.5 eV too low on silicon, on average, and 0.5 eV too high on germanium. Barriers for holes were 0.7 eV too high on average, and Al₂O₃'s and HfO₂'s on silicon 0.9 to 2.3 eV too high. Nine of the alloy channels weren't compared, SiGe among them. The channel's gap, which the barrier for electrons subtracts, is unchecked, as are the density, the permittivity and the bonds.", "properties": {}}, "caveats": ["By our own rule, a cell is partly crystallised if its cations' strongest Bragg peak is over half a perfect crystal's. Glassy ones have 0.15 to 0.4 of it, and some lie between.", "The hybrid's gaps of these glasses can miss those of real films by about 2 eV either way. Silica's is 9.9 eV against a measured 8.9 (Afanas'ev and Stesmans, 2000)."], "quench_ps": 13.8, "partly_crystallised": false, "density_g_cm3": 3.988, "optical_permittivity_zz": 3.917, "gap_ev": {"r2scan": 3.671, "hse06": 4.705, "dielectric_dependent_pbe0": 5.518, "dielectric_dependent_pbe0_with_vibrations": 5.264}, "cations": {"Nb": {"anions_around": 5.333, "median_bond_angstrom": 1.95}, "Y": {"anions_around": 6.333, "median_bond_angstrom": 2.295}}, "largest_force_left_ev_angstrom": 0.04, "structure_from_learned_potential": {"lattice_angstrom": [[11.845, 0.0, 0.0], [0.0, 11.845, 0.0], [0.0, 0.0, 11.845]], "sites_fractional": [["Nb", 0.8723, 0.3122, 0.2444], ["Nb", 0.9503, 0.5263, 0.7141], ["O", 0.2808, 0.5233, 0.9197], ["O", 0.4008, 0.1926, 0.9308], ["Nb", 0.2576, 0.0468, 0.7142], ["O", 0.7533, 0.2543, 0.6377], ["O", 0.6938, 0.7336, 0.1481], ["Nb", 0.7108, 0.0798, 0.1175], ["O", 0.8386, 0.5698, 0.0318], ["O", 0.3647, 0.8602, 0.2639], ["Nb", 0.1917, 0.5864, 0.0368], ["O", 0.6677, 0.3718, 0.9585], ["O", 0.2208, 0.9303, 0.0486], ["O", 0.1007, 0.5738, 0.1782], ["Y", 0.8518, 0.5063, 0.4599], ["Nb", 0.5453, 0.1266, 0.3773], ["O", 0.9255, 0.0958, 0.5469], ["O", 0.5851, 0.7859, 0.3912], ["O", 0.2912, 0.1957, 0.6761], ["O", 0.5286, 0.2546, 0.5164], ["Nb", 0.3576, 0.8548, 0.1135], ["O", 0.1852, 0.0729, 0.8562], ["O", 0.7757, 0.7614, 0.9328], ["O", 0.3284, 0.6683, 0.4866], ["O", 0.3971, 0.7277, 0.78], ["O", 0.4171, 0.9941, 0.0594], ["O", 0.9048, 0.4055, 0.6175], ["O", 0.1293, 0.0033, 0.6394], ["Nb", 0.2943, 0.3348, 0.9759], ["O", 0.933, 0.619, 0.5917], ["Nb", 0.9427, 0.9589, 0.1721], ["Nb", 0.9146, 0.2299, 0.648], ["O", 0.9737, 0.9613, 0.3563], ["Nb", 0.5944, 0.4174, 0.3681], ["Nb", 0.61, 0.3222, 0.629], ["O", 0.3029, 0.4812, 0.652], ["O", 0.8021, 0.0182, 0.2543], ["O", 0.9378, 0.6881, 0.802], ["O", 0.4984, 0.7869, 0.5922], ["Y", 0.4321, 0.5491, 0.8118], ["Nb", 0.6252, 0.8009, 0.9986], ["O", 0.7927, 0.6552, 0.3673], ["O", 0.955, 0.8086, 0.0902], ["O", 0.5901, 0.0794, 0.2347], ["Nb", 0.2447, 0.2165, 0.4031], ["O", 0.2195, 0.3232, 0.8407], ["O", 0.2601, 0.3337, 0.5108], ["O", 0.3797, 0.1469, 0.3645], ["O", 0.7621, 0.4103, 0.3133], ["O", 0.5288, 0.9904, 0.4537], ["Nb", 0.1075, 0.4374, 0.2538], ["O", 0.9152, 0.2036, 0.3428], ["Nb", 0.9145, 0.7029, 0.9802], ["Nb", 0.7221, 0.5128, 0.931], ["O", 0.9896, 0.8422, 0.5641], ["O", 0.5724, 0.2249, 0.7655], ["Nb", 0.4567, 0.8644, 0.7415], ["O", 0.7401, 0.7679, 0.6237], ["O", 0.5957, 0.9553, 0.6728], ["Nb", 0.2049, 0.3427, 0.6771], ["O", 0.5681, 0.8501, 0.861], ["O", 0.6481, 0.937, 0.0627], ["O", 0.2679, 0.7121, 0.0776], ["O", 0.7628, 0.937, 0.4737], ["O", 0.1945, 0.8752, 0.4402], ["O", 0.3649, 0.9733, 0.8321], ["O", 0.1462, 0.1068, 0.4417], ["Nb", 0.6635, 0.6904, 0.2942], ["O", 0.6756, 0.4344, 0.5114], ["Nb", 0.6352, 0.8691, 0.5532], ["O", 0.9949, 0.358, 0.156], ["O", 0.0618, 0.6281, 0.959], ["O", 0.5862, 0.5505, 0.277], ["O", 0.7037, 0.151, 0.4201], ["O", 0.0931, 0.4701, 0.7299], ["O", 0.2382, 0.1983, 0.0508], ["O", 0.206, 0.5025, 0.3728], ["O", 0.5988, 0.6043, 0.9126], ["O", 0.9276, 0.2, 0.7876], ["O", 0.984, 0.4346, 0.3545], ["Nb", 0.3142, 0.5181, 0.4878], ["Nb", 0.889, 0.798, 0.6812], ["Nb", 0.8346, 0.063, 0.4144], ["O", 0.7767, 0.2297, 0.1511], ["O", 0.4823, 0.7639, 0.0632], ["O", 0.4463, 0.3918, 0.9442], ["O", 0.2262, 0.424, 0.0977], ["O", 0.056, 0.045, 0.1555], ["O", 0.6248, 0.1519, 0.999], ["O", 0.4506, 0.4669, 0.4332], ["Nb", 0.5478, 0.2563, 0.9128], ["Nb", 0.2843, 0.0593, 0.9824], ["O", 0.3522, 0.9439, 0.6247], ["O", 0.5472, 0.4423, 0.7107], ["Nb", 0.0771, 0.9536, 0.4869], ["O", 0.8777, 0.9186, 0.7593], ["Y", 0.3811, 0.8455, 0.4517], ["O", 0.8496, 0.0245, 0.0563], ["O", 0.5531, 0.2923, 0.2956], ["O", 0.0774, 0.2759, 0.6232], ["O", 0.1883, 0.2919, 0.2815], ["O", 0.8112, 0.4963, 0.8045]]}, "structure_after_r2scan": {"lattice_angstrom": [[11.98, 0.041, 0.057], [0.041, 11.744, -0.385], [0.057, -0.385, 11.635]], "sites_fractional": [["Nb", 0.8771, 0.3081, 0.2418], ["Nb", 0.9619, 0.5356, 0.7147], ["O", 0.2838, 0.5216, 0.9308], ["O", 0.4062, 0.1976, 0.9304], ["Nb", 0.2587, 0.0496, 0.7141], ["O", 0.7579, 0.2643, 0.6372], ["O", 0.6829, 0.7321, 0.1434], ["Nb", 0.7101, 0.0733, 0.111], ["O", 0.8411, 0.5653, 0.0413], ["O", 0.3632, 0.8685, 0.2653], ["Nb", 0.184, 0.5855, 0.0462], ["O", 0.6756, 0.3776, 0.9504], ["O", 0.222, 0.9383, 0.0467], ["O", 0.0938, 0.5765, 0.1876], ["Y", 0.8451, 0.5094, 0.4631], ["Nb", 0.5406, 0.1231, 0.3792], ["O", 0.9232, 0.0965, 0.548], ["O", 0.5766, 0.7821, 0.3896], ["O", 0.297, 0.1937, 0.6694], ["O", 0.5237, 0.2497, 0.5182], ["Nb", 0.3528, 0.8596, 0.1123], ["O", 0.189, 0.0796, 0.8592], ["O", 0.7706, 0.7288, 0.9277], ["O", 0.3263, 0.666, 0.4979], ["O", 0.3873, 0.7277, 0.783], ["O", 0.4173, 0.9981, 0.0643], ["O", 0.9132, 0.4101, 0.6155], ["O", 0.1304, 0.0115, 0.6365], ["Nb", 0.303, 0.3392, 0.9799], ["O", 0.9361, 0.6238, 0.5936], ["Nb", 0.9449, 0.9626, 0.1691], ["Nb", 0.918, 0.2379, 0.6512], ["O", 0.9705, 0.9586, 0.3503], ["Nb", 0.5968, 0.4167, 0.3605], ["Nb", 0.6129, 0.3219, 0.6283], ["O", 0.3158, 0.4773, 0.6599], ["O", 0.8015, 0.0178, 0.2498], ["O", 0.9505, 0.7031, 0.8038], ["O", 0.501, 0.7829, 0.5918], ["Y", 0.4318, 0.5511, 0.8205], ["Nb", 0.6201, 0.786, 0.989], ["O", 0.7838, 0.6525, 0.366], ["O", 0.9605, 0.805, 0.0849], ["O", 0.5953, 0.0708, 0.2337], ["Nb", 0.2408, 0.2106, 0.3952], ["O", 0.224, 0.3238, 0.8445], ["O", 0.2552, 0.3336, 0.5087], ["O", 0.3786, 0.1445, 0.3551], ["O", 0.763, 0.4106, 0.3074], ["O", 0.5236, 0.9912, 0.4553], ["Nb", 0.1067, 0.4373, 0.2573], ["O", 0.909, 0.2057, 0.3476], ["Nb", 0.9179, 0.6936, 0.9766], ["Nb", 0.7272, 0.5216, 0.9326], ["O", 0.9816, 0.8519, 0.566], ["O", 0.5769, 0.2235, 0.762], ["Nb", 0.4531, 0.8583, 0.7419], ["O", 0.7411, 0.7748, 0.6222], ["O", 0.5901, 0.9616, 0.6754], ["Nb", 0.2101, 0.3425, 0.6795], ["O", 0.574, 0.8311, 0.8464], ["O", 0.6493, 0.9303, 0.0473], ["O", 0.2522, 0.7194, 0.0845], ["O", 0.7557, 0.9377, 0.4681], ["O", 0.1887, 0.867, 0.4386], ["O", 0.3688, 0.9801, 0.8335], ["O", 0.1448, 0.1007, 0.4332], ["Nb", 0.6585, 0.6853, 0.2889], ["O", 0.6725, 0.4324, 0.5085], ["Nb", 0.6337, 0.872, 0.5529], ["O", 0.0014, 0.3491, 0.1545], ["O", 0.0539, 0.6017, 0.9567], ["O", 0.5832, 0.544, 0.2661], ["O", 0.6991, 0.1505, 0.4237], ["O", 0.1048, 0.4792, 0.7213], ["O", 0.2485, 0.2077, 0.0587], ["O", 0.2091, 0.4982, 0.3765], ["O", 0.5933, 0.6033, 0.9236], ["O", 0.9239, 0.2191, 0.7942], ["O", 0.9823, 0.4367, 0.3578], ["Nb", 0.3174, 0.5143, 0.4941], ["Nb", 0.8864, 0.8064, 0.685], ["Nb", 0.8294, 0.0638, 0.4141], ["O", 0.7828, 0.2227, 0.1467], ["O", 0.4723, 0.7651, 0.0502], ["O", 0.4533, 0.3968, 0.9523], ["O", 0.2296, 0.4313, 0.1085], ["O", 0.0483, 0.0588, 0.1549], ["O", 0.6254, 0.1536, 0.999], ["O", 0.4535, 0.4666, 0.4335], ["Nb", 0.5545, 0.2591, 0.9135], ["Nb", 0.2915, 0.0641, 0.9851], ["O", 0.3461, 0.9328, 0.6254], ["O", 0.5561, 0.4448, 0.7187], ["Nb", 0.0735, 0.9535, 0.4839], ["O", 0.8678, 0.9283, 0.771], ["Y", 0.3778, 0.8385, 0.4516], ["O", 0.8491, 0.0134, 0.0498], ["O", 0.5532, 0.2865, 0.2909], ["O", 0.0823, 0.2715, 0.6321], ["O", 0.1829, 0.286, 0.2791], ["O", 0.8242, 0.5104, 0.8067]]}, "run_times": ["r²SCAN and HSE06 on the channel's crystal in our DFT code (8 atoms): 52 s on 16 vCPUs (AMD EPYC).", "melt and quench of the insulator on the channel with PET-MAD, 10 runs (243 atoms): 661 to 1,520 s each on 16 vCPUs (AMD EPYC, Intel Xeon).", "r²SCAN relaxation of the stack in our DFT code, 10 runs (243 atoms): 390 to 899 s each on 16 vCPUs (AMD EPYC, Intel Xeon).", "melt, quench and vibrations of the glass with PET-MAD, on its energy's gradient, 6 runs (102 atoms): 5,546 to 5,752 s each on 4 vCPUs (AMD EPYC).", "r²SCAN relaxation of the glass in our DFT code, 6 runs (102 atoms): 183 to 516 s each on 16 vCPUs (AMD EPYC).", "levels of the glass in our DFT code, once with HSE06 and twice with dielectric-dependent PBE0, 6 runs (102 atoms): 300 to 372 s each on 16 vCPUs (AMD EPYC, Intel Xeon)."]}